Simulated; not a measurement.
{"formula": "SrCaAg2P2", "space_group": "P-3m1", "property": "spin–orbit splittings at the band edges", "method": {"name": "r²SCAN with spin–orbit coupling", "program": "dft", "known_error": "In our tests on 11 semiconductors with no atom heavier than tellurium, r²SCAN's split-off energies were typically 5% under the measured ones (in Carrier and Wei, arXiv:cond-mat/0403409), while its gaps are usually too narrow, and its spin splittings have had only one test against measurement (Sakano et al., arXiv:1205.3005)."}, "notes": ["The bands, and so the gap, were made self-consistent with spin–orbit coupling, with no atom moved.", "The crystal has an inversion, which with time reversal keeps every level twofold, so no band's spins are split."], "values": {"r²SCAN_gap_without_the_coupling_eV": 0.54, "r²SCAN_gap_with_the_coupling_eV": 0.52, "valence_top_at": "Γ", "conduction_bottom_at": "L", "valence_spin_splitting_meV": 0, "valence_spin_splitting_coefficient_α_eV_Å": 0, "conduction_spin_splitting_meV": 0, "conduction_spin_splitting_coefficient_α_eV_Å": 0}, "structure": {"cell": {"a": 4.366, "c": 8.008}, "sites": [["Sr", "1a", 0, 0, 0], ["Ca", "1b", 0, 0, 0.5], ["Ag", "2d", "1/3", "2/3", 0.2678], ["P", "2d", "1/3", "2/3", 0.7399]], "relaxed_in": "r²SCAN", "starting_structure": "a calculated one from the Open Quantum Materials Database"}, "ground_state": {"method": "r²SCAN", "program": "dft", "energy_above_hull_meV_per_atom": 11, "magnetic_order": "none"}, "notes_on_the_results": {"notes": ["Without the coupling, neither edge is a threefold level that lies clear of the other bands, so no split-off energy is given.", "The remaining notes are on the crystal's structure and ground state.", "At its size, the gap in r²SCAN is typically 20 to 40% too narrow, by our tests, and can be under half the real one."]}, "run_times": {"this_property": ["r²SCAN+SOC single point with band energies (6 atoms, 144 k-points, with a search for the band edges over many further k-points): 7 s on 16 vCPUs (AMD EPYC)."]}}